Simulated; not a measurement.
{"material": "amorphous Si₇₅B₁₆Zr₉ oxynitride with 25% N", "family": "silicate glasses and oxynitrides", "design": {"base": "Si", "second": "B", "second_percent": 16, "third": "Zr", "third_percent": 9, "fourth": null, "fourth_percent": 0, "nitrogen": 25}, "nominal_atomic_percent": {"B": 5.91, "N": 15.76, "O": 47.29, "Si": 27.71, "Zr": 3.33}, "method": "One cell of this glass, which learned potentials quenched from the melt and DFT then relaxed. One cell's values scatter about the glass's. Springs kept the hot anions from pairing. So fast a quench leaves more disorder than a real glass has, and the composition may really crystallise or unmix. VASP then calculated the cells in r²SCAN+rVV10 at one k-point, without spin. A cell counts as relaxed if no force is over 0.15 eV/Å. A learned potential proposes how the ions follow a strain or a field, and directions in which it slides are pinned. That can leave one cell's modulus a fifth too high. The moduli are Voigt's averages, an upper bound. Neighbours are counted within 1.32 times the cation's usual distance to its three nearest anions, and their means are over the cations. The mean bond length averages each kind of bond's median. The formation energy is from the elements' crystals and molecules, whose runs had their own cutoff and k-meshes, with no correction. The electrons' responses are plain r²SCAN's. The spectrum is of independent electrons on a finer mesh, with the empty bands raised by HSE06's shift. Tauc's line is fitted where α is 30,000 to 200,000 per cm, and no gap is given where it ends well below the cells' lowest transitions. The index is at 633 nm, from ε∞ in a finite field, with that spectrum's dispersion.", "check_against_measurements": {"summary": "Against measurements on dense films and bulk glasses of oxides and oxynitrides, this method's mean error, and its root-mean-square error in a change, were: density 1% low and 5% (45 cases); Young's modulus 18% low and 21% (29 cases); index 1% high and 3% (34 cases); dielectric constant κ 3% low and 37% (76 cases); Tauc gap 13% low and 23% (31 cases, and 1 with no value). Over amorphous materials of all sorts, they were 1% high and 2% for 50 bond lengths, and 1% high and 13% for 53 coordination numbers. No formation energy or thermal conductivity was compared.", "properties": {"density": {"bar": "met", "least_change_taken_as_resolved": "12%"}, "Young's modulus": {"bar": "missed, with an error in a change of 21% (23% among films), against a bar of 11% and 64% for predicting no change", "least_change_taken_as_resolved": "26%"}, "refractive index": {"bar": "missed, with an error in a change of 4.1% among films, against a bar of 3.5% and 19% for predicting no change", "least_change_taken_as_resolved": "7%"}, "dielectric constant κ": {"bar": "missed, with an error in a change of 37% (45% among films), against a bar of 15% and 90% for predicting no change", "least_change_taken_as_resolved": "45%"}, "Tauc gap": {"bar": "missed, with an error in a change of 23%, against a bar of 9% and 39% for predicting no change", "least_change_taken_as_resolved": "26%"}, "mean bond length": {"bar": "missed, with an error in a change of 2.7% among films, against a bar of 2% and 22% for predicting no change", "least_change_taken_as_resolved": "4%"}, "mean coordination number": {"bar": "missed, with an error in a change of 13% (15% among films), against a bar of 10% and 69% for predicting no change", "least_change_taken_as_resolved": "17%"}}}, "caution": "Some of these results are doubtful; see the notes after them.", "atoms_in_the_cell": {"B": 6, "N": 16, "O": 49, "Si": 29, "Zr": 3}, "density_g_per_cm3": 2.584, "youngs_modulus_gpa": 99.55, "mean_coordination": 3.947, "mean_bond_length_angstrom": 1.671, "formation_energy_ev_per_atom": -2.438, "bulk_modulus_gpa": 63.534, "shear_modulus_gpa": 40.178, "failures": [], "structure_from_the_learned_potential": {"cubic_cell_side_angstrom": 11.176, "positions_angstrom": {"B": [[5.61, 4.187, 0.362], [1.588, 10.268, 10.58], [0.381, 1.548, 3.614], [5.277, 0.067, 2.113], [3.434, 0.5, 10.972], [5.685, 5.553, 2.472]], "N": [[11.116, 2.798, 3.122], [5.631, 1.409, 6.056], [4.542, 2.978, 8.071], [6.883, 3.659, 7.36], [6.365, 4.635, 1.516], [3.129, 1.714, 0.619], [6.226, 3.453, 10.436], [4.385, 3.905, 5.437], [7.412, 8.808, 3.34], [3.302, 10.742, 6.243], [6.828, 9.525, 10.111], [4.379, 0.34, 9.849], [6.344, 6.705, 2.896], [10.556, 4.894, 2.102], [4.073, 0.351, 2.792], [6.347, 10.796, 7.832]], "O": [[10.053, 9.828, 5.452], [3.23, 2.84, 3.15], [4.318, 6.007, 7.007], [1.453, 0.95, 2.97], [2.691, 10.538, 0.141], [4.51, 5.148, 3.065], [8.847, 2.795, 10.162], [10.792, 4.641, 10.1], [7.589, 2.294, 1.313], [7.861, 7.706, 0.763], [1.022, 9.032, 10.599], [6.382, 0.106, 2.948], [10.74, 7.176, 9.359], [5.908, 2.91, 3.429], [8.631, 5.48, 8.967], [9.238, 6.93, 2.874], [10.942, 7.286, 0.85], [3.797, 8.408, 7.074], [8.466, 0.705, 6.025], [1.936, 8.493, 5.13], [5.872, 7.383, 5.477], [11.109, 2.331, 8.966], [2.216, 5.878, 5.245], [8.907, 0.023, 3.5], [10.92, 7.074, 5.773], [9.572, 9.121, 10.584], [5.436, 10.821, 0.849], [10.721, 5.251, 7.514], [10.933, 0.997, 4.712], [1.834, 4.02, 1.16], [6.5, 10.246, 5.313], [8.394, 5.898, 6.479], [1.069, 0.112, 9.827], [1.287, 9.1, 7.52], [10.958, 0.156, 7.577], [8.587, 9.127, 7.949], [8.377, 3.713, 3.376], [6.179, 5.498, 8.716], [10.201, 4.698, 4.935], [2.477, 3.534, 9.813], [8.156, 10.275, 1.228], [0.686, 6.978, 3.323], [7.074, 0.922, 10.327], [2.204, 1.639, 8.002], [10.985, 2.589, 0.461], [6.192, 7.977, 7.93], [2.343, 4.26, 7.239], [4.247, 4.367, 0.325], [4.665, 8.933, 3.835]], "Si": [[7.029, 9.314, 8.401], [10.422, 3.063, 10.21], [0.355, 3.575, 1.636], [4.481, 3.666, 3.739], [2.9, 1.428, 2.358], [9.965, 4.02, 3.487], [8.07, 9.161, 0.05], [10.696, 6.562, 2.263], [2.963, 3.377, 0.181], [7.791, 7.462, 2.367], [3.292, 5.074, 6.175], [7.115, 3.372, 2.424], [7.474, 2.359, 10.866], [9.586, 0.122, 4.955], [10.007, 5.738, 6.14], [5.908, 10.974, 10.469], [6.917, 0.25, 6.334], [7.553, 5.246, 7.76], [5.476, 3.038, 6.49], [7.732, 10.366, 2.795], [0.727, 1.003, 8.541], [2.827, 3.156, 8.297], [5.069, 7.46, 6.881], [5.87, 3.87, 8.819], [2.528, 9.233, 6.492], [10.861, 8.153, 10.681], [1.175, 7.101, 4.859], [10.236, 5.667, 9.001], [5.986, 8.03, 3.99]], "Zr": [[4.655, 10.767, 4.634], [10.482, 9.425, 7.281], [4.401, 0.539, 7.747]]}}, "structure_relaxed_by_dft": {"cubic_cell_side_angstrom": 11.157, "positions_angstrom": {"B": [[5.604, 4.187, 0.358], [1.591, 10.257, 10.564], [0.377, 1.536, 3.61], [5.264, 0.07, 2.097], [3.439, 0.516, 10.95], [5.668, 5.537, 2.475]], "N": [[11.092, 2.786, 3.117], [5.634, 1.402, 6.051], [4.525, 2.97, 8.054], [6.871, 3.661, 7.352], [6.353, 4.628, 1.515], [3.14, 1.729, 0.615], [6.22, 3.448, 10.419], [4.368, 3.895, 5.429], [7.392, 8.794, 3.331], [3.299, 10.739, 6.224], [6.825, 9.505, 10.099], [4.38, 0.358, 9.824], [6.339, 6.681, 2.906], [10.527, 4.881, 2.094], [4.055, 0.336, 2.77], [6.338, 10.767, 7.825]], "O": [[10.029, 9.794, 5.428], [3.208, 2.818, 3.155], [4.288, 5.994, 7.011], [1.437, 0.934, 2.95], [2.694, 10.537, 0.14], [4.483, 5.136, 3.055], [8.838, 2.811, 10.148], [10.789, 4.637, 10.085], [7.567, 2.283, 1.311], [7.857, 7.689, 0.77], [1.028, 9.02, 10.579], [6.358, 0.109, 2.951], [10.737, 7.175, 9.333], [5.888, 2.903, 3.425], [8.62, 5.499, 8.964], [9.226, 6.92, 2.89], [10.919, 7.274, 0.846], [3.798, 8.405, 7.061], [8.463, 0.705, 6.042], [1.93, 8.489, 5.121], [5.861, 7.349, 5.48], [11.082, 2.323, 8.934], [2.205, 5.868, 5.228], [8.886, 0.046, 3.511], [10.9, 7.074, 5.764], [9.562, 9.111, 10.57], [5.439, 10.818, 0.832], [10.703, 5.237, 7.498], [10.926, 0.995, 4.722], [1.834, 4.023, 1.168], [6.513, 10.225, 5.295], [8.376, 5.909, 6.477], [1.064, 0.113, 9.803], [1.295, 9.086, 7.519], [10.936, 0.142, 7.538], [8.578, 9.094, 7.941], [8.354, 3.702, 3.385], [6.162, 5.499, 8.709], [10.186, 4.694, 4.927], [2.456, 3.529, 9.793], [8.144, 10.261, 1.237], [0.689, 6.963, 3.31], [7.079, 0.925, 10.278], [2.195, 1.625, 7.976], [10.992, 2.57, 0.451], [6.184, 7.951, 7.929], [2.318, 4.237, 7.214], [4.243, 4.382, 0.298], [4.653, 8.906, 3.838]], "Si": [[7.021, 9.289, 8.392], [10.417, 3.057, 10.19], [0.355, 3.568, 1.633], [4.456, 3.656, 3.735], [2.883, 1.414, 2.345], [9.944, 4.007, 3.482], [8.06, 9.148, 0.058], [10.674, 6.546, 2.256], [2.96, 3.39, 0.178], [7.781, 7.441, 2.372], [3.274, 5.062, 6.164], [7.099, 3.365, 2.42], [7.468, 2.355, 10.843], [9.579, 0.125, 4.966], [9.986, 5.735, 6.129], [5.909, 10.959, 10.431], [6.911, 0.242, 6.334], [7.544, 5.242, 7.759], [5.474, 3.034, 6.475], [7.719, 10.358, 2.806], [0.715, 0.991, 8.51], [2.81, 3.145, 8.282], [5.057, 7.438, 6.884], [5.846, 3.867, 8.807], [2.528, 9.231, 6.48], [10.851, 8.144, 10.662], [1.172, 7.096, 4.844], [10.23, 5.664, 8.988], [5.98, 8.007, 3.999]], "Zr": [[4.659, 10.745, 4.611], [10.466, 9.378, 7.256], [4.396, 0.544, 7.733]]}}, "notes_on_the_results": {"known_limit": "Over the 6 cells of amorphous Si₇₅B₁₆Zr₉ oxynitride with 25% N, 3 of the 36 B atoms have only two neighbours. The learned potential's fast quench often leaves such atoms, so boron's coordination here, and the properties that depend on it, needn't be a real glass's."}, "run_times": ["melt and quench on the learned potential PET-MAD-S 1.6 (with VASP's single points, to correct its pressure), 6 runs (100 to 103 atoms): 4,434 to 6,835 s each on 4 vCPUs (AMD EPYC).", "r²SCAN+rVV10 relaxation in VASP, 6 runs (100 to 103 atoms): 289 to 398 s each on 16 vCPUs (AMD EPYC).", "r²SCAN response to a field in VASP, 4 runs (100 to 103 atoms): 878 to 1,930 s each on 16 vCPUs (AMD EPYC, Intel Xeon).", "r²SCAN+rVV10 force constants in VASP, 4 runs (100 to 103 atoms): 470 to 841 s each on 16 vCPUs (AMD EPYC, Intel Xeon).", "r²SCAN+rVV10 elastic constants in VASP, 5 runs (100 to 103 atoms): 698 to 1,059 s each on 16 vCPUs (AMD EPYC, Intel Xeon).", "HSE06 levels in VASP, 4 runs (100 to 103 atoms): 146 to 189 s each on 16 vCPUs (AMD EPYC, Intel Xeon).", "r²SCAN optical spectrum in VASP, 4 runs (100 to 103 atoms): 426 to 662 s each on 16 vCPUs (AMD EPYC, Intel Xeon).", "r²SCAN response to a field in VASP (again, by damped steps, as the Born charges had missed their sum rule) (100 atoms): 1,940 s on 16 vCPUs (AMD EPYC).", "r²SCAN+rVV10 elastic constants in VASP, with no result: 684 s on 16 vCPUs (Intel Xeon)."]}